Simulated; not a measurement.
{"formula": "BaCuO2", "space_group": "Cmcm", "property": "lattice thermal conductivity", "of": {"temperature_K": 600}, "method": {"name": "the phonons' Boltzmann equation with three-phonon, four-phonon and isotope scattering but none by spins, and wave-like tunnelling between branches, on forces from r²SCAN", "program": "The DFT code, phono3py 4.13 and FourPhonon 1.3, with our own scripts for the force constants", "known_error": "In our test of r²SCAN near 300 K on 7 crystals with such strongly damped phonons, it was typically a factor of 1.4 from the measured value, and mostly too low. None of those was a metal or a magnet, or held hydrogen."}, "notes": ["The crystal is taken as perfectly ordered, and any mixing of its elements on one kind of site, as in a solid solution, would usually lower the conductivity, and greatly if their masses differ widely.", "The conductivity is a mean over directions, for the perfect lattice as it is at 0 K, whether or not that survives to this temperature.", "The force constants were fitted to the forces in 68 randomly displaced supercells, with Born charges found by perturbation theory with PBEsol+U, on the crystal as relaxed in that, with a U of 7 eV on Cu.", "The strongest bonds set the cubic forces' share, which says little of a loosely held atom.", "The carriers' medians are weighted by the heat that each mode carries, and that of the free path needn't be the product of the other two. These medians follow whichever modes still carry the heat, so more scattering can raise them.", "Branches are counted from the lowest at each wavevector.", "The phonons' mesh has 1,350 wavevectors, and a listed mode's share of the heat is that of all its equivalent wavevectors together. The modes nearest Γ also stand for the longer waves that the mesh misses, so their shares, and those of the lowest frequencies, depend on the mesh.", "Tunnelling between branches is in the conductivity, and is left out of the shares of the heat and of the medians.", "The grains' walls are taken to scatter every phonon. The values by axis within one grain have the bulk crystal's tunnelling.", "An element's sites are numbered in the order in which the structure lists them.", "The heat capacity and the diffusivity too are the vibrations' alone.", "Wavevectors q are in the reciprocal axes of the conventional cell. After ≡ comes the shortest equivalent one.", "The remaining notes are on the crystal's structure and ground state.", "r²SCAN can choose the wrong magnetic order, or give one to a crystal that really has none."], "caution": "Some of these results are doubtful; see the notes after them.", "values": {"conductivity_W_per_m_K": 2.8, "conductivity_by_axis_W_per_m_K": {"a": 2.0, "b": 2.5, "c": 3.9}, "isotopically_pure_conductivity_W_per_m_K": 2.8, "conductivity_in_100_nm_grains_W_per_m_K": 2.1, "conductivity_by_axis_within_one_100_nm_grain_W_per_m_K": {"a": 1.5, "b": 1.8, "c": 2.9}, "frequency_below_which_heat_is_carried_in_100_nm_grains_cm-1": {"50%": 68, "90%": 250}, "percent_of_heat_by_the_lowest_three_branches_in_100_nm_grains": 62, "lattice_thermal_diffusivity_mm2_per_s": 1.2, "isochoric_heat_capacity_MJ_per_m3_K": 2.41, "heat_carriers": {"median_free_path_nm": 17, "median_speed_km_per_s": 2.5, "median_lifetime_ps": 6.9, "percent_of_heat_capacity_that_carries_half_the_heat": 0.84}, "frequency_below_which_heat_is_carried_cm-1": {"50%": 51, "90%": 200}, "percent_of_heat_by_frequency_cm-1": {"0 to 50": 49, "50 to 100": 31, "100 to 150": 7, "150 to 200": 3, "200 to 250": 3, "250 to 300": 2, "300 to 350": 1, "over 350": 4}, "percent_of_heat_by_branch": {"1": 25, "2": 26, "3": 21, "4": 4, "5": 7, "6": 2, "7 to 24": 16}, "modes_that_carry_the_most_heat": [{"branch": 2, "at": "q = (0, 0, 1/15)", "equivalent_wavevectors": 2, "frequency_cm-1": 17, "speed_km_per_s": 3.1, "lifetime_ps": 150, "percent_of_heat": 4.6}, {"branch": 2, "at": "q = (0, 1/3, 0)", "equivalent_wavevectors": 2, "frequency_cm-1": 20, "speed_km_per_s": 2.9, "lifetime_ps": 130, "percent_of_heat": 4.3}, {"branch": 1, "at": "q = (1/15, 0, 1/15)", "equivalent_wavevectors": 4, "frequency_cm-1": 19, "speed_km_per_s": 2.8, "lifetime_ps": 75, "percent_of_heat": 3.3}, {"branch": 3, "at": "q = (0, 1/3, 1/15)", "equivalent_wavevectors": 4, "frequency_cm-1": 48, "speed_km_per_s": 5.3, "lifetime_ps": 13, "percent_of_heat": 2.4}, {"branch": 3, "at": "q = (1/15, 0, 0)", "equivalent_wavevectors": 2, "frequency_cm-1": 24, "speed_km_per_s": 4.1, "lifetime_ps": 38, "percent_of_heat": 2.0}, {"branch": 3, "at": "q = (1/15, 1/3, 1/15)", "equivalent_wavevectors": 8, "frequency_cm-1": 51, "speed_km_per_s": 4.9, "lifetime_ps": 7.6, "percent_of_heat": 2.0}, {"branch": 3, "at": "q = (1/15, 1/3, 0)", "equivalent_wavevectors": 4, "frequency_cm-1": 43, "speed_km_per_s": 5.0, "lifetime_ps": 12, "percent_of_heat": 2.0}, {"branch": 3, "at": "q = (0, 0, 1/15)", "equivalent_wavevectors": 2, "frequency_cm-1": 30, "speed_km_per_s": 5.3, "lifetime_ps": 22, "percent_of_heat": 1.9}], "heat_capacity_weighted_anharmonic_linewidth_percent_of_frequency": 5.9, "cubic_forces_at_classical_thermal_displacements_percent_of_harmonic": 28, "four_phonon_percent_of_heat_carrying_phonons_scattering": 11, "tunnelling_percent_of_conductivity": 10}, "structure": {"cell": {"a": 3.963, "b": 16.542, "c": 4.019}, "sites": [["Ba", "4c", 0, 0.1644, 0.25], ["Cu", "4c", 0, 0.4391, 0.25], ["O", "4c", 0, 0.3249, 0.25], ["O", "4c", 0, 0.5525, 0.25]], "relaxed_in": "r²SCAN", "starting_structure": "a calculated one from the Materials Project"}, "ground_state": {"method": "r²SCAN", "program": "dft", "energy_above_hull_meV_per_atom": 0, "magnetic_order": "antiferromagnetic"}, "notes_on_the_results": {"notes": ["The forces are those of the antiferromagnetic state that was calculated, at 0 K. Its spins then have less symmetry than the crystal, so the fit averages the force constants over their domains, and misses the harmonic forces by 2.7%. Heat that the spins carry is left out, and so is their scattering of phonons. That scattering would lower the lattice's part, above all where the spins are disordered. In our test at 300 K, MnF₂, MnO and MnTe, and NiO and Fe₂O₃ with a U, came out at 0.7 to 1.4 times their measured conductivities, but Cr₂O₃ at 3.4 times.", "The conductivity would be 12% higher without four-phonon scattering, and 1% lower in the relaxation-time approximation.", "Our own correction for the longest sound waves, which phono3py's mesh samples poorly, gives 12% of the conductivity.", "Tunnelling isn't calculated again for the mean values without four-phonon scattering, with one isotope of each element and in grains, but is held at 0.28 W/(m K).", "By the fitted force constants, the lowest optical mode at Γ is 68 cm⁻¹, moving the atoms mostly along a, with 65% of its kinetic energy on Ba, 19% on Cu and 16% on O; and the lowest mode of the waves that double the cell, at the zone-boundary point q = (1, 0, 0) ≡ (0, 1, 0), is 28 cm⁻¹, moving the atoms mostly along a, with 68% of its kinetic energy on Ba, 16% on O (12% on O1) and 16% on Cu. Under 40 cm⁻¹ the fit can be off by tens of cm⁻¹, and can hide a weak instability.", "At 600 K its phonons are strongly damped. Heat then also shifts their frequencies, which is left out, and can change the value by a third or more.", "A separate calculation of its harmonic spectrum, by frozen waves, found no imaginary mode at its own wavevectors.", "The remaining notes are on the crystal's structure and ground state.", "Without a U, the gap in r²SCAN of a compound with moments on an open d shell can be several times too narrow."]}, "run_times": {"this_property": ["Drawing of randomly displaced supercells: 2 s on 4 vCPUs (AMD EPYC).", "r²SCAN single point, 72 runs (spin-polarised): from 19 s (48 atoms, 2×2×2 k-mesh) to 3.0 min (80 atoms, 24 k-points) on 16 vCPUs (AMD EPYC), summing to 87 min.", "PBEsol+U single point, 4 runs (16 atoms, spin-polarised): from 6 s (25 k-points, light settings) to 15 s (40 k-points) on 4 vCPUs (AMD EPYC), summing to 41 s.", "PBEsol+U single point (16 atoms, 150 k-points, spin-polarised): 9 s on 16 vCPUs (AMD EPYC).", "PBEsol+U search for the lowest filling of the orbitals, 2 runs (16 atoms, 10 k-points, spin-polarised, light settings): 5 to 8 s each on 4 vCPUs (AMD EPYC).", "PBEsol+U relaxation (16 atoms, 40 k-points, spin-polarised, 6 steps): 11 s on 16 vCPUs (AMD EPYC).", "PBEsol+U single point with band energies, 3 runs (16 atoms, 150 k-points, spin-polarised): from 14 s (bands at 21 k-points) to 22 s (bands at 98 k-points) on 16 vCPUs (AMD EPYC), summing to 58 s.", "PBEsol+U DFPT permittivity and Born charges with their ground state (16 atoms, 80 k-points, 768-point k-mesh for the field's response in a reduced basis, spin-polarised): 9.1 min on 32 vCPUs (Intel Xeon).", "phono3py and FourPhonon, phonon Boltzmann transport with three-phonon scattering and randomly sampled four-phonon processes, after a fit of force constants to given forces (8 atoms, 1,350 three-phonon q-points): 3.9 min on 16 vCPUs (AMD EPYC).", "Together these used 29 vCPU-hours."]}}